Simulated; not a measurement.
{"formula": "La4As2Cl3", "space_group": "P-3m1", "property": "optical response and colour of a metal", "method": {"name": "r²SCAN+rVV10", "program": "dft", "known_error": "In our tests on 21 metals, its reflectance near 633 nm missed the measured one by 4 percentage points in the median, but by 19 to 28 in copper, TiN and AuAl₂, and in an earlier test by 38 in VN."}, "notes": ["The spectrum is that of independent particles, without local fields or spin–orbit coupling. The free electrons' damping isn't calculated, but taken as 0.1 eV. The transitions between bands are smeared by 0.1 eV, and their lifetimes, which would smooth peaks and dips, are left out.", "A reflectance is a flat surface's at normal incidence, and the colour is that of its mirror reflection in daylight. They and ε are means over polarisations. The film is free-standing and has that mean ε, and the sunlight is AM1.5G. The sphere is far smaller than the wavelength, and a value for a range is a mean over photon energy. The dip is the lowest clear local minimum from 390 to 750 nm, and its place is only rough.", "Local fields would change ε most for light polarised perpendicular to its layers. r²SCAN+rVV10 misplaces the f levels of La, so the transitions from or to them are unreliable.", "The lowest plasmon is taken as the first energy at which ε₁ rises through zero with an ε₂ under 2, or under 5 if that zero is sharp. The strongest peak of energy loss can lie far higher."], "caution": "Some of these results are doubtful; see the notes after them.", "structure": {"cell": {"a": 4.291, "c": 16.136}, "sites": [["La", "2c", 0, 0, 0.3156], ["La", "2d", "1/3", "2/3", 0.108], ["As", "2d", "1/3", "2/3", 0.7878], ["Cl", "1a", 0, 0, 0], ["Cl", "2d", "1/3", "2/3", 0.416]], "relaxed_in": "r²SCAN+rVV10", "starting_structure": "a calculated one from the Alexandria database"}, "values": {"unscreened_plasma_energy_of_free_electrons_eV": 3.0, "least_unscreened_plasma_energy_over_polarisations_eV": 0.29, "polarisation_of_plasmon_and_onset": "across c", "lowest_plasmon_eV": 1.78, "interband_onset_eV": null, "width_of_clear_window_above_plasmon_eV": 0.0, "reflectance_percent": {"450 nm": 20, "550 nm": 14, "633 nm": 7, "650 nm": 8}, "permittivity_at_633_nm": {"ε1": 1.6, "ε2": 1.4}, "dip_in_reflectance": {"wavelength_nm": 630, "reflectance_percent": 7}, "interband_ε2": {"0.5 eV": 18, "0.75 eV": 29, "1 eV": 16, "1.25 eV": 5.3, "1.5 eV": 1.8, "2 eV": 1.4, "3 eV": 3.8, "5 eV": 3.6}, "colour_CIELAB": {"L*": 43, "a*": -6, "b*": -15, "C*": 17}, "sunlight_absorbed_by_an_opaque_piece_percent": 56, "daylight_through_a_10_nm_film_percent": 78, "width_of_hyperbolic_range_eV": 0.33, "absorption_of_a_small_sphere_in_water_um2_per_um3": {"400 to 700 nm": 13, "700 to 1350 nm": 28}, "mean_interband_ε2_from_800_to_2500_nm": 14}, "ground_state": {"method": "r²SCAN+rVV10", "program": "dft", "energy_above_hull_meV_per_atom": 4, "magnetic_order": "none"}, "notes_on_the_results": {"notes": ["The free electrons' plasma energy is 3.00 eV (3.7 across c and 0.3 along c). The plasmon is given for light polarised across c, where the crystal conducts best. With the transitions between bands, the lowest plasmon lies at 1.78 eV, where that polarisation's ε₁ rises through zero and ε₂, with the free electrons' part, is 1.4. By axis, the lowest plasmons are: 1.78 eV across c and 1.85 eV along c.", "Up to 8 eV, the mean ε₂ of the transitions between bands has local peaks of 5.9 at 4.1 eV, 5.7 at 5.6 eV and 7.3 at 7.2 eV. For light polarised across c, the ε₂ of the transitions between bands is already over 1 at 0.3 eV, the lowest energy that is looked at, so no onset is given. It is over 1 at the plasmon, so no clear window, in which it would stay under 1, opens there.", "Between 0.5 and 5 eV, a small sphere of it in water absorbs with its most prominent peak at 1.50 eV, where its cross-section for each volume is 73 μm² per μm³ and ε is −3.2 + 1.7i for the polarisation that absorbs most. The sphere's plasmon needs ε₁ near −3.5 and a small ε₂.", "From 0.3 eV, the lowest energy that is looked at, to 0.63 eV the crystal is hyperbolic: ε₁ is negative for one polarisation and positive for another, and in both larger in size than ε₂. The loss matters least at 0.53 eV, where ε is −58 + 25i across c and 59 + 23i along c. Its upper end is set by the positive ε₁, and just beyond it ε is 52 + 57i along c.", "Along the direction that has next to no free electrons, ε₁ is negative near 1.3 eV, just above a strong transition between bands. Local fields would move that resonance up, and its lifetime, which the smearing here gives no far tail, would weaken it. So a contrast, a colour or a hyperbolic range that rests on it is unreliable."]}, "run_times": {"this_property": ["r²SCAN+rVV10 single point with independent-particle optics (9 atoms, 300 k-points, 167 bands, k·p interpolation between the k-points): 86 s on 4 vCPUs (Intel Xeon)."]}}